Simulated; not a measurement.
{"formula": "Sr6Sn2O", "space_group": "P2_1/c", "property": "band gap under pressure", "method": {"name": "r²SCAN, from cells of slightly less and more volume with the shape and atoms relaxed, at 0 K", "program": "dft", "known_error": "In our tests of r²SCAN on nine mostly stiff crystals without moments, the gap's dE/d ln V was on average 1.0 eV from the measured one and its dE/dP 7 meV per GPa, though a soft crystal's error per GPa can be many times that."}, "notes": ["The slopes leave out spin–orbit coupling, which can change them."], "caution": "Some of these results are doubtful; see the notes after them.", "structure": {"cell": {"a": 7.499, "b": 7.459, "c": 12.954, "beta": 125.36}, "sites": [["Sr", "4e", 0.1986, 0.2381, 0.4749], ["Sr", "4e", 0.2357, 0.7244, 0.4743], ["Sr", "4e", 0.2921, 0.0028, 0.2428], ["Sn", "4e", 0.2473, 0.0127, 0.7498], ["O", "2a", 0, 0, 0]], "relaxed_in": "r²SCAN", "starting_structure": "a calculated one from the Alexandria database"}, "values": {"gap_slope_with_pressure_meV_per_GPa": -52.6, "gap_slope_with_log_volume_eV": 1.53, "least_direct_gap_slope_with_log_volume_eV": null, "hydrostatic_bulk_modulus_GPa": 29.0}, "ground_state": {"method": "r²SCAN", "program": "dft", "energy_above_hull_meV_per_atom": 69, "band_gap_eV": 0.28, "band_gap_with_spin_orbit_eV": 0.28, "magnetic_order": "none"}, "notes_on_the_results": {"notes": ["With 1% less and more volume (steps of 0.01 in ln V), and the shape and atoms relaxed, the pressure changes by +0.29 and −0.29 GPa, which is a bulk modulus of 29.0 GPa. Each 1% of volume changes a by 0.29%, b by 0.37% and c by 0.33%, and the angles too.", "The r²SCAN gap changes by −16 meV when squeezed and by +14 meV when stretched, so dE/d ln V is 1.53 eV and dE/dP is −52.6 meV per GPa.", "The least direct gap changes by −41 meV when squeezed and by +30 meV when stretched. Those make no single slope. The squeezed side alone gives a dE/d ln V of 4.13 eV and the stretched side 2.99, and neither counts as a result.", "Its elastic constants didn't settle whether the structure is mechanically stable, and these results are for it with its symmetry kept.", "The remaining notes are on the crystal's structure and ground state.", "In r²SCAN, a gap as narrow as this crystal's is often half the real one, or less."]}, "run_times": {"this_property": ["r²SCAN relaxation in a fixed cell, 7 runs (18 atoms, 72 k-points): from 9 s (1 step) to 33 s (4 steps) on 16 vCPUs (AMD EPYC), summing to 2.6 min.", "r²SCAN single point with band energies, 2 runs (18 atoms, 36 k-points, bands at 97 k-points): 22 to 27 s each on 16 vCPUs (AMD EPYC).", "Together these used 55 vCPU-minutes."]}}